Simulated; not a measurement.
{"film": "amorphous InGaZnO₄ (cooled at 270 K/ps)", "defect": "one H in an oxygen vacancy", "method": "Plane-wave PAW DFT in VASP 6.6.1, with the potentials In_d, Ga_d_GW, Zn, O and H, at 450 eV, in a periodic amorphous cell of about 72 metal atoms, made self-consistent at the one k-point (¼, ¼, ¼). Each run begins with a rough one in PBEsol, which in a charged cell gives a BRMIX warning, as it starts from neutral atoms. Every run is a single point at a structure that r²SCAN relaxed in our DFT code, in a cell that a learned potential had quenched. A defect's structure is a minimum from a search about one site. It needn't be the lowest there, nor its charge the stable one. The cell has one defect for about 100 O, and a uniform background cancels any charge. Its O are matched to the perfect film's by the least movement, which also names any vacant site, and a distance from the defect is from the nearest of that site and its H. r²SCAN and LAK are meta-GGAs, and HSE06 is a screened hybrid. A shift is a core electron's binding energy, as XPS sees it, less its element's mean in the perfect cell. An initial-state shift has no hole, and is that of the depth of r²SCAN's 1s level, for the metals too. A shift with the hole comes from the cost in total energy of taking an electron from one atom's O 1s, In 3d, Ga 2p or Zn 2p shell and out of the cell, while the valence electrons relax, without spin, and the atoms and the other core electrons are held. That cost less the 1s level's depth is set against its mean over eight O, or two atoms of that metal, drawn at random from the perfect cell, and the difference is added to the initial-state shift. A defect's cell is aligned with the perfect one on the levels of the half of the atoms that lie furthest from the defect. The atoms described are any hydroxyl's O, the nearest metal to any H on metal and, where electrons are trapped, the nearby metal or pair of metals whose spheres gain most s electrons in r²SCAN. Beside an H, those must also match the metals that hold the electrons in our DFT code. If that leaves no O or no metal, the most changed one is added, which is that within 4 Å whose 1s level the defect moves most, up or down. In, Ga and Zn count as bonded to O within 2.65, 2.35 and 2.5 Å, and to H within 2.45, 2.2 and 2.25, and H to O within 1.3.", "film's_making": "The film is modelled by 8 cubic, periodic and stoichiometric cells of 168 atoms, with no surface and no hydrogen of their own. A learned potential cooled each from a melt, at 270 K/ps from 1,900 to 700 K, at no pressure. r²SCAN relaxed the cells to zero pressure, though a cube keeps a shear stress of about 1 GPa, and aged them: it put a vacancy (neutral, and +2) or a proton at each O, or a hydride beside each metal atom, relaxed, undid that and relaxed again, and kept any form that was over 0.04 eV lower with no O–O or metal–metal bond. A wider search can still find lower ones. A sputtered or ALD film isn't made so, and its structure may differ.", "known_errors": "An initial-state shift can have the wrong sign beside a defect: in our first 450 or so defects, r²SCAN's hole added 0.4 to 1.0 eV at a hydroxyl, and took 0.3 to 1.0 eV from a metal with trapped electrons, 0.2 ± 0.1 from a hydride's metal and 0.1 ± 0.2 from an O beside a vacancy. Beside a charged defect that was alone, with no free carriers, the shifts would be roughly 0.2 eV higher for each positive charge and lower for each negative one, which can be 100% of them, and that isn't added. The few drawn atoms leave the zero of the shifts with a hole unsure by about 0.04 eV, or 8% of a shift of 0.5 eV. In five defects' cells, a cutoff of 600 eV or four k-points moved r²SCAN's shifts by at most 0.01 eV, or 2% of their mean size. Between gases, such shifts were within about 5% of those of PySCF with all electrons, though each metal had only two or three gases. No larger cell was tried, and no second code has repeated a film.", "lab_check": "Against hydroxyls' measured O 1s shifts in eight crystalline hydroxides and oxyhydroxides, r²SCAN's were 14% (0.16 eV) off on average, mostly too small, which passes our bar of 25%. LAK's and HSE06's were 12% off. In amorphous InGaZnO₄, ZnGa₂O₄ and ZnAl₂O₄, seven separations of O 1s from a metal's line, less the same in that metal's own oxide, were 92% (0.23 eV) off in r²SCAN, which misses that bar, though the sources themselves scatter by 0.1 to 0.3 eV. The shifts of metal–metal bonds in GaSe and InSe had the right sign and were 33% too small, but are too few for a test. No shift at a vacancy or a hydride was checked.", "series": "XPS shifts: single H atoms in oxygen vacancies in amorphous InGaZnO₄ (cooled at 270 K/ps)", "cell": {"name": "cell 8, site 107", "atoms_with_no_defect": "In24 Ga24 Zn24 O96", "side_Å": 12.96, "film's_density_g/cm³": 5.75}, "charge": "−1", "hydrogen_is": "H on metal", "metals_about_the_vacant_site_in_the_perfect_film": "GaZn3", "atoms_within_4_Å_of_the_defect_or_described_below,_by_their_numbers_in_this_cell,_xyz_in_Å": "the vacant site: 1.62 -0.18 1.34; H 167: 0.00 0.00 0.00; Zn 69: -0.82 -1.00 0.86; Ga 46: 1.62 1.33 2.13; Zn 56: 3.25 0.17 0.59; Zn 51: 0.92 1.50 -0.67; Zn 60: 1.35 -1.45 2.81; O 152: 0.46 0.25 3.11; O 140: 1.02 0.29 -2.19; O 102: 1.78 -2.65 1.28; O 75: 0.39 2.35 1.15; O 115: -2.66 -0.97 0.24; O 126: 3.26 -1.29 -0.78; O 83: 2.95 1.75 -0.53; O 145: 4.66 -0.20 1.80; O 90: -0.56 -2.31 2.22; O 77: -0.99 -2.49 -1.79; In 2: -2.43 -1.01 -1.88; O 120: 2.71 2.50 3.08; Ga 36: 3.12 -2.97 0.06; Ga 24: 2.52 -0.74 -2.38; O 111: 2.82 0.28 4.79; O 79: 0.45 3.45 -1.31; O 88: 2.07 -2.39 4.34; Zn 49: 0.18 1.08 -3.65; In 18: -3.83 0.69 0.36; O 76: -3.40 0.94 -1.85; Ga 34: 0.47 -3.99 1.65", "about_this_form": ["In r²SCAN this form's highest filled level lies over the conduction edge or within 0.3 eV of it, so in a larger cell the band may take its electrons.", "Its H is bonded as at charge +1, and metals nearby trap the two further electrons. Except in Ga-rich films with no In, such forms nearly always lie over their site's form at +1 in HSE06, even with the Fermi level at the conduction edge.", "The film doesn't go back once this defect is undone, so its changes include a lasting rearrangement."], "atoms": [{"line": "O 1s of atom 140", "is": "the most changed O within 4 Å", "neighbours_(and_how_many_O_each_metal_has)": "Ga at 1.84 Å (4 O), Zn at 1.86 Å (4 O), Zn at 1.94 Å (4 O)", "from_the_defect_Å": 2.43, "in_the_perfect_film": "Ga at 1.87 Å (4 O), Zn at 1.92 Å (4 O), Zn at 1.93 Å (4 O)", "moved_from_there_Å": 0.23, "initial-state_shift_in_r²SCAN_eV": -0.36, "of_which_the_change_from_the_perfect_film_eV": -0.53, "shift_with_the_hole_eV": {"r²SCAN": -0.15, "LAK": -0.22, "HSE06": -0.25}}, {"line": "Zn 2p of atom 69", "is": "the nearest metal to an H on metal", "neighbours": "O at 1.91 and 1.94 Å; H at 1.55 Å; nearest metal Zn at 2.95 Å", "from_the_defect_Å": 1.55, "in_the_perfect_film": "O at 1.96, 1.99, 2.08 and 2.10 Å; nearest metal Zn at 2.83 Å", "moved_from_there_Å": 0.92, "initial-state_shift_in_r²SCAN_eV": 0.56, "of_which_the_change_from_the_perfect_film_eV": 0.46, "shift_with_the_hole_eV": {"r²SCAN": 0.15, "LAK": 0.12, "HSE06": 0.08}}, {"line": "Ga 2p of atom 46", "is": "a metal with a share of the trapped electrons", "neighbours": "O at 1.86, 1.86 and 1.87 Å; nearest metal Zn at 2.53 Å", "from_the_defect_Å": 1.71, "in_the_perfect_film": "O at 1.84, 1.84, 1.85 and 1.89 Å; nearest metal Zn at 2.76 Å", "moved_from_there_Å": 0.41, "s_electrons_gained_in_r²SCAN": 0.09, "initial-state_shift_in_r²SCAN_eV": -0.35, "of_which_the_change_from_the_perfect_film_eV": -0.07, "shift_with_the_hole_eV": {"r²SCAN": -1.4, "LAK": -1.5, "HSE06": -1.66}}, {"line": "Zn 2p of atom 56", "is": "a metal with a share of the trapped electrons", "neighbours": "O at 1.90, 1.96 and 2.00 Å; nearest metal Ga at 2.53 Å", "from_the_defect_Å": 1.83, "in_the_perfect_film": "O at 1.88, 1.92, 1.99 and 2.04 Å; nearest metal Zn at 3.08 Å", "moved_from_there_Å": 0.23, "s_electrons_gained_in_r²SCAN": 0.07, "initial-state_shift_in_r²SCAN_eV": 0.12, "of_which_the_change_from_the_perfect_film_eV": 0.84, "shift_with_the_hole_eV": {"r²SCAN": -1.06, "LAK": -1.23, "HSE06": -1.31}}], "other_atoms_within_4_Å": {"columns": "the atom (and its neighbours), its distance from the defect in Å, its initial-state shift in r²SCAN, and the change in that from the perfect film, in eV", "rows": ["Zn 51 (4 O and 1 H, was 4 O) 1.88 -0.05 -0.04", "Zn 60 (4 O) 1.96 -0.06 0.11", "O 152 (InGaZn) 2.16 -0.33 0.29", "O 102 (Ga2Zn) 2.48 -0.17 0.22", "O 75 (Ga2Zn) 2.64 -0.39 -0.46", "O 115 (In2Zn) 2.84 -0.14 -0.28", "O 126 (Ga2Zn) 2.90 -0.01 0.06", "O 83 (GaZn2) 3.00 -0.46 0.06", "O 145 (In2Zn) 3.08 -0.52 -0.12", "O 90 (Ga2Zn2) 3.17 0.06 0.02", "O 77 (InGaZn) 3.22 0.06 0.12", "In 2 (5 O) 3.24 0.06 0.00", "O 120 (InGa2) 3.38 -0.15 -0.13", "Ga 36 (4 O) 3.42 0.19 0.12", "Ga 24 (4 O) 3.55 -0.06 -0.04", "O 111 (InGa2) 3.68 -0.38 -0.01", "O 79 (Ga2Zn) 3.71 -0.13 -0.15", "O 88 (In2GaZn) 3.76 -0.28 -0.11", "Zn 49 (4 O) 3.81 0.14 -0.12", "In 18 (5 O) 3.90 -0.27 -0.38", "O 76 (In4, was In4Zn) 3.99 0.12 -0.09", "Ga 34 (5 O) 3.99 -0.32 0.11"]}, "initial-state_shifts_in_r²SCAN_of_the_cell's_95_O": {"mean_change_from_the_perfect_film_of_the_15_within_4_Å_eV": -0.07, "greatest_eV": {"here": 0.87, "at_the_same_sites_in_the_perfect_film": 0.92}, "number_over_+0.8_eV": {"here": 5, "at_the_same_sites_in_the_perfect_film": 5}}, "rough_addition_to_the_shifts_beside_the_defect_if_it_were_alone,_with_no_background_or_free_carriers,_as_a_point_charge_in_the_film's_calculated_static_permittivity_eV": -0.21, "mean_seconds_for_one_hole_on_16_vCPUs,_with_the_last_two_starting_from_r²SCAN's_orbitals": {"the start in PBEsol": 250, "r²SCAN": 421, "LAK": 490, "HSE06": 2552}, "run_times": ["r²SCAN ground state, with core levels and field gradients, in VASP, 2 runs (168 atoms): 765 to 935 s each on 16 vCPUs (AMD EPYC, Intel Xeon).", "single points with a core hole in r²SCAN, then LAK, then HSE06, in VASP, 4 runs (168 atoms): 2,718 to 4,614 s each on 16 vCPUs (AMD EPYC).", "LAK ground state, with core levels and field gradients, in VASP (168 atoms): 773 s on 16 vCPUs (AMD EPYC).", "HSE06 ground state, with core levels and field gradients, in VASP (168 atoms): 3,746 s on 16 vCPUs (AMD EPYC)."]}